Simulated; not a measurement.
{"material": "Li(110) on VB(111) (CrB structure)", "family": "metal films on borides", "design": {"metal": "Li(110)", "substrate": "VB(111)"}, "interface": "Li(110) on VB(111) (CrB structure)", "metal_structure": "bcc", "model": "A clean film on a clean face, at 0 K. It is strained to a common cell with at least six of its atoms to a layer, and never to a smaller one or a multiple of that, even where the two lattices match, so it usually meets the face at many different sites. The work of adhesion is the work to part them, or twice the metal's surface energy if that is less. The contact angle follows from it by the Young–Dupré equation.", "method": "r²SCAN+rVV10 with PAW at 450 eV, in the DFT code. The learned potential PET-MAD searched for the face's reconstruction and the film's placing, and DFT relaxed the lowest that it found, with the ceramic's lower half held and the film's outer layers rigid. There is no dipole correction. Each material's crystal and surface energy, and an insulator's band edges, were calculated once beforehand, and aren't among this design's timed runs.", "check_against_measurements": {"summary": "The work of adhesion was compared with published wetting, mostly read at second hand (Samsonov 1973, Passerone 2006 and 2007, and others). Nearly all is of liquid drops, whose works were divided by 0.78, the median ratio of the liquids' measured tensions to the calculated surface energies. On 18 pairs, changes were 1.21 J/m² off, against 1.36 for predicting none. All 18 were calculated to wet fully, though 13 were measured at over 90°, perhaps on oxidised faces. Each value is then twice the metal's surface energy, whatever the substrate. With one disputed pair, Cu on TiB₂, the method is no better than predicting no change. The height is unchecked. Those pairs are all on TiB₂, ZrB₂ and HfB₂, so the other borides are unchecked, as are films of Sb, Bi and compounds.", "properties": {"work of adhesion": {"bar": "missed, with an error in a change of 1.21 J/m² where at most 0.45 was allowed, and 55% of signs right where 80% were needed", "least_change_taken_as_resolved": "1.3 J/m²"}}}, "caution": "Some of these results are doubtful; see the notes after them.", "work_of_adhesion_J_per_m2": 1.1, "work_to_part_J_per_m2": 2.26, "work_to_part_before_sides_relax_J_per_m2": 2.57, "work_to_part_by_PET_MAD_J_per_m2": 2.03, "given_back_as_sides_relax_J_per_m2": {"film": 0.28, "ceramic": 0.02}, "contact_angle_degrees": 0, "metal_surface_energy_J_per_m2": 0.55, "ceramic_surface_energy_mean_of_both_faces_J_per_m2": 3.82, "first_layer_above_highest_ceramic_atom_angstrom": 1.83, "first_layer_to_nearest_ceramic_atom": {"Li–B": {"least_angstrom": 2.22, "mean_angstrom": 2.26, "film_atoms": 8, "film_atoms_near_the_least": 8, "near_means_within_angstrom": 0.35}, "Li–V": {"least_angstrom": 2.72, "mean_angstrom": 2.8, "film_atoms": 8, "film_atoms_near_the_least": 8, "near_means_within_angstrom": 0.35}}, "in_the_top_angstrom_of_a_cell_of_the_bare_face": "2 B and 2 V", "area_angstrom2": 69.9, "film_principal_strains": [0.0584, -0.0323], "angle_as_laid_between_film_shortest_in_plane_bond_and_face_shortest_repeat_degrees": 9.7, "k_mesh": [3, 3, 1], "crystals": ["VB is indexed in Cmcm, with a = 3.025 Å, b = 7.993 Å, c = 2.954 Å, as DFT relaxed it. It started from the Crystallography Open Database's entry 2107291, which PET-MAD relaxed first."], "structure_relaxed_by_PET_MAD": {"cell_angstrom": [[-2.132, 8.181, 0.0], [-8.547, 0.0, 0.0], [0.0, 0.0, 29.225]], "elements": ["B", "B", "B", "B", "V", "V", "V", "V", "V", "V", "V", "V", "B", "B", "B", "B", "B", "B", "B", "B", "V", "V", "V", "V", "V", "V", "V", "V", "B", "B", "B", "B", "B", "B", "B", "B", "V", "V", "V", "V", "V", "V", "V", "V", "B", "B", "B", "B", "B", "B", "B", "B", "V", "V", "V", "V", "V", "V", "V", "V", "B", "B", "B", "B", "B", "B", "B", "B", "V", "V", "V", "V", "V", "V", "V", "V", "B", "B", "B", "B", "Li", "Li", "Li", "Li", "Li", "Li", "Li", "Li", "Li", "Li", "Li", "Li", "Li", "Li", "Li", "Li", "Li", "Li", "Li", "Li", "Li", "Li", "Li", "Li", "Li", "Li", "Li", "Li", "Li", "Li", "Li", "Li"], "positions_angstrom": [[-3.172, 3.619, 5.5], [-7.445, 3.619, 5.5], [-6.375, 7.709, 5.5], [-2.101, 7.709, 5.5], [-8.57, 1.686, 5.672], [-4.297, 1.686, 5.672], [-3.226, 5.777, 5.672], [-7.5, 5.777, 5.672], [-2.092, 0.062, 6.098], [-6.365, 0.062, 6.098], [-5.295, 4.152, 6.098], [-9.568, 4.152, 6.098], [-2.204, 2.276, 6.079], [-6.477, 2.276, 6.079], [-5.407, 6.367, 6.079], [-9.68, 6.367, 6.079], [-3.124, 1.46, 7.49], [-7.398, 1.46, 7.49], [-6.327, 5.551, 7.49], [-2.054, 5.551, 7.49], [-3.235, 3.667, 7.68], [-7.508, 3.667, 7.68], [-6.438, 7.758, 7.68], [-2.164, 7.758, 7.68], [-1.03, 2.022, 8.067], [-5.303, 2.022, 8.067], [-4.232, 6.113, 8.067], [-8.506, 6.113, 8.067], [-2.199, 0.146, 8.267], [-6.472, 0.146, 8.267], [-5.402, 4.237, 8.267], [-1.128, 4.237, 8.267], [-2.066, 3.414, 9.541], [-6.34, 3.414, 9.541], [-5.269, 7.505, 9.541], [-9.542, 7.505, 9.541], [-3.236, 1.535, 9.714], [-7.51, 1.535, 9.714], [-6.439, 5.626, 9.714], [-2.166, 5.626, 9.714], [-8.504, 3.984, 10.133], [-4.229, 3.982, 10.137], [-3.159, 8.073, 10.134], [-7.432, 8.074, 10.132], [-1.128, 2.101, 10.298], [-5.399, 2.101, 10.298], [-4.329, 6.189, 10.299], [-8.603, 6.192, 10.296], [-2.064, 1.281, 11.594], [-6.337, 1.282, 11.591], [-5.264, 5.369, 11.598], [-9.541, 5.374, 11.591], [-2.161, 3.492, 11.784], [-6.428, 3.491, 11.787], [-5.36, 7.58, 11.783], [-9.635, 7.582, 11.782], [-8.502, 1.847, 12.173], [-4.226, 1.849, 12.179], [-3.156, 5.935, 12.18], [-7.431, 5.94, 12.174], [-8.613, 4.056, 12.347], [-4.33, 4.051, 12.37], [-3.266, 8.142, 12.354], [-7.541, 8.148, 12.35], [-0.972, 3.238, 13.723], [-5.238, 3.218, 13.75], [-4.17, 7.313, 13.735], [-8.439, 7.329, 13.739], [-2.138, 1.352, 13.779], [-6.435, 1.351, 13.774], [-5.358, 5.434, 13.788], [-9.616, 5.448, 13.774], [-3.16, 3.818, 14.191], [-7.426, 3.807, 14.125], [-6.342, 7.9, 14.116], [-2.085, 7.903, 14.151], [-8.543, 1.906, 14.353], [-4.259, 1.877, 14.373], [-3.182, 5.985, 14.365], [-7.467, 5.995, 14.36], [-3.105, 1.495, 16.336], [-5.44, 2.937, 16.02], [-8.206, 1.263, 16.463], [-4.462, 6.985, 15.985], [-7.06, 5.301, 16.429], [-0.939, 3.461, 15.96], [-6.075, -0.501, 16.009], [-10.57, 5.954, 16.332], [-1.21, -0.413, 18.728], [-4.158, 1.522, 18.918], [-6.848, 0.366, 18.859], [-3.812, 4.495, 18.341], [-6.847, 3.427, 18.751], [-9.793, 2.589, 18.849], [-6.228, 6.747, 18.808], [-9.208, 5.579, 18.812], [-2.316, 0.949, 21.269], [-4.986, 2.994, 21.269], [-7.924, 1.972, 21.269], [-4.717, 6.062, 21.269], [-7.656, 5.04, 21.269], [-2.047, 4.017, 21.269], [-5.255, -0.074, 21.269], [-10.325, 7.085, 21.269], [-0.981, -0.074, 23.725], [-3.651, 1.972, 23.725], [-6.59, 0.949, 23.725], [-3.382, 5.04, 23.725], [-6.321, 4.017, 23.725], [-9.259, 2.994, 23.725], [-6.052, 7.085, 23.725], [-8.99, 6.062, 23.725]]}, "structure_relaxed_by_DFT": {"cell_angstrom": [[-2.132, 8.181, 0.0], [-8.547, 0.0, 0.0], [0.0, 0.0, 29.225]], "elements": ["B", "B", "B", "B", "V", "V", "V", "V", "V", "V", "V", "V", "B", "B", "B", "B", "B", "B", "B", "B", "V", "V", "V", "V", "V", "V", "V", "V", "B", "B", "B", "B", "B", "B", "B", "B", "V", "V", "V", "V", "V", "V", "V", "V", "B", "B", "B", "B", "B", "B", "B", "B", "V", "V", "V", "V", "V", "V", "V", "V", "B", "B", "B", "B", "B", "B", "B", "B", "V", "V", "V", "V", "V", "V", "V", "V", "B", "B", "B", "B", "Li", "Li", "Li", "Li", "Li", "Li", "Li", "Li", "Li", "Li", "Li", "Li", "Li", "Li", "Li", "Li", "Li", "Li", "Li", "Li", "Li", "Li", "Li", "Li", "Li", "Li", "Li", "Li", "Li", "Li", "Li", "Li"], "positions_angstrom": [[-3.172, 3.619, 5.5], [-7.445, 3.619, 5.5], [-6.375, 7.709, 5.5], [-2.101, 7.709, 5.5], [-8.57, 1.686, 5.672], [-4.297, 1.686, 5.672], [-3.226, 5.777, 5.672], [-7.5, 5.777, 5.672], [-2.092, 0.062, 6.098], [-6.365, 0.062, 6.098], [-5.295, 4.152, 6.098], [-9.568, 4.152, 6.098], [-2.204, 2.276, 6.079], [-6.477, 2.276, 6.079], [-5.407, 6.367, 6.079], [-9.68, 6.367, 6.079], [-3.124, 1.46, 7.49], [-7.398, 1.46, 7.49], [-6.327, 5.551, 7.49], [-2.054, 5.551, 7.49], [-3.235, 3.667, 7.68], [-7.508, 3.667, 7.68], [-6.438, 7.758, 7.68], [-2.164, 7.758, 7.68], [-1.03, 2.022, 8.067], [-5.303, 2.022, 8.067], [-4.232, 6.113, 8.067], [-8.506, 6.113, 8.067], [-2.199, 0.146, 8.267], [-6.472, 0.146, 8.267], [-5.402, 4.237, 8.267], [-1.128, 4.237, 8.267], [-2.066, 3.414, 9.541], [-6.34, 3.414, 9.541], [-5.269, 7.505, 9.541], [-9.542, 7.505, 9.541], [-3.236, 1.535, 9.714], [-7.51, 1.535, 9.714], [-6.439, 5.626, 9.714], [-2.166, 5.626, 9.714], [-8.502, 3.989, 10.124], [-4.228, 3.989, 10.129], [-3.157, 8.078, 10.128], [-7.431, 8.079, 10.125], [-1.127, 2.105, 10.3], [-5.4, 2.105, 10.301], [-4.33, 6.194, 10.303], [-8.603, 6.196, 10.3], [-2.062, 1.28, 11.582], [-6.334, 1.282, 11.581], [-5.263, 5.37, 11.587], [-9.538, 5.374, 11.58], [-2.159, 3.494, 11.773], [-6.429, 3.494, 11.777], [-5.361, 7.583, 11.773], [-9.633, 7.586, 11.775], [-8.504, 1.855, 12.163], [-4.228, 1.858, 12.165], [-3.157, 5.943, 12.166], [-7.433, 5.949, 12.166], [-8.608, 4.059, 12.34], [-4.33, 4.054, 12.358], [-3.262, 8.144, 12.348], [-7.539, 8.149, 12.345], [-0.979, 3.24, 13.728], [-5.248, 3.222, 13.753], [-4.182, 7.316, 13.743], [-8.454, 7.329, 13.751], [-2.136, 1.354, 13.756], [-6.429, 1.353, 13.762], [-5.353, 5.436, 13.773], [-9.619, 5.448, 13.755], [-3.156, 3.828, 14.175], [-7.421, 3.822, 14.131], [-6.344, 7.917, 14.125], [-2.092, 7.918, 14.165], [-8.536, 1.914, 14.353], [-4.25, 1.89, 14.362], [-3.18, 5.989, 14.359], [-7.461, 6.004, 14.364], [-3.076, 1.481, 16.327], [-5.363, 3.007, 16.014], [-8.088, 1.355, 16.475], [-4.428, 7.059, 15.969], [-6.932, 5.347, 16.433], [-0.957, 3.432, 15.942], [-6.152, -0.59, 16.001], [-10.636, 5.862, 16.359], [-1.178, -0.396, 18.7], [-4.144, 1.499, 18.894], [-6.851, 0.352, 18.854], [-3.83, 4.528, 18.469], [-6.835, 3.435, 18.748], [-9.803, 2.604, 18.828], [-6.213, 6.771, 18.793], [-9.189, 5.572, 18.81], [-2.323, 0.944, 21.242], [-4.993, 2.99, 21.242], [-7.931, 1.967, 21.242], [-4.724, 6.058, 21.242], [-7.662, 5.035, 21.242], [-2.054, 4.012, 21.242], [-5.262, -0.078, 21.242], [-10.332, 7.08, 21.242], [-0.988, -0.078, 23.698], [-3.658, 1.967, 23.698], [-6.596, 0.944, 23.698], [-3.389, 5.035, 23.698], [-6.328, 4.012, 23.698], [-9.266, 2.99, 23.698], [-6.059, 7.08, 23.698], [-8.997, 6.058, 23.698]]}, "work_of_adhesion_is_capped": "The calculated work to part is larger than the metal's own work of cohesion, so the work of adhesion is the latter. The work to part is the interface's, and a margin of under about 0.1 J/m² doesn't settle which would break first.", "notes_on_the_results": {"warnings": ["The first layer's atoms have moved sideways against one another by 0.9 Å in rms, so that layer has turned or rearranged under the rest of the film, and the results are for that structure. In PET-MAD this placing takes 2.03 J/m² to part, against a median of 2.02 for all 16."]}, "run_times": ["search of a film's placings with PET-MAD (112 atoms): 114 s on 16 vCPUs (AMD EPYC).", "r²SCAN+rVV10 relaxation of a slab, 5 runs (32 to 112 atoms): 26 to 293 s each on 16 vCPUs (AMD EPYC, Intel Xeon)."]}